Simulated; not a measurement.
{"series": "Ions by the loss of X from Zr(NMe2)2X2, in the gas", "what_changes": "the ligand X", "about": "These values are gathered from the members' own records, and the series may have further members that aren't given here. A pair of members is compared in the methods that have both. The methods disagree on it if two put it in opposite orders, each by more than any stated margin, and it's otherwise too close to tell if one is within that margin. Signs are counted likewise. A percentage is null where the mean size is within the margin. Agreement between methods doesn't show that they're right.", "quantities": [{"quantity": "the threshold at 0 K of dissociative attachment, with the electron on what is lost, in eV", "methods_and_checks": ["A threshold is the least energy that an electron has to bring for the parts at rest, with no barrier or resonance calculated, and a negative one means that the step gives out energy. Single points in PySCF, in a triple-zeta basis with diffuse functions (quadruple zeta for CCSD(T)), on ωB97X-D3(BJ) structures, with a shared spin–orbit shift and, unless the value is vertical, zero-point energy. A member may never have been made. Each ion has the lowest form that any start reached. Other isomers weren't searched for, and may lie lower. Thresholds of attachment aren't checked against measurements."], "members": [{"member": "e⁻ + ZrF2(NMe2)2 → ZrF(NMe2)2 + F⁻ (X = F)", "ωB97M-V": 3.4, "PBE0-D3(BJ)": 3.32, "r²SCAN-D4": 3.36, "B2GP-PLYP-D3(BJ)": 3.36}, {"member": "e⁻ + ZrCl2(NMe2)2 → ZrCl(NMe2)2 + Cl⁻ (X = Cl)", "ωB97M-V": 1.65, "PBE0-D3(BJ)": 1.63, "r²SCAN-D4": 1.63, "B2GP-PLYP-D3(BJ)": 1.77}, {"member": "e⁻ + Zr(NH2)2(NMe2)2 → Zr(NH2)(NMe2)2 + NH2⁻ (X = NH2, amido)", "ωB97M-V": 3.61, "PBE0-D3(BJ)": 3.55, "r²SCAN-D4": 3.48, "B2GP-PLYP-D3(BJ)": 3.61}, {"member": "e⁻ + Zr(NMe2)2(OH)2 → Zr(NMe2)2(OH) + OH⁻ (X = OH, hydroxo)", "ωB97M-V": 3.74, "PBE0-D3(BJ)": 3.66, "r²SCAN-D4": 3.63, "B2GP-PLYP-D3(BJ)": 3.71}], "agreement": {"margin": 0.05, "all methods": {"on_each_member's_sign": {"agree": 4, "disagree": 0}, "on_each_pair's_order": {"agree": 6, "disagree": 0}}, "PBE0-D3(BJ) against ωB97M-V": {"on_each_member's_sign": {"agree": 4, "disagree": 0}, "on_each_pair's_order": {"agree": 6, "disagree": 0}, "mean_difference": -0.06, "mean_absolute_difference_as_percent_of_the_mean_size": 1.9, "mean_absolute_difference_in_changes_between_members_as_percent_of_their_mean_size": 3.1}, "r²SCAN-D4 against ωB97M-V": {"on_each_member's_sign": {"agree": 4, "disagree": 0}, "on_each_pair's_order": {"agree": 6, "disagree": 0}, "mean_difference": -0.075, "mean_absolute_difference_as_percent_of_the_mean_size": 2.4, "mean_absolute_difference_in_changes_between_members_as_percent_of_their_mean_size": 6.2}, "B2GP-PLYP-D3(BJ) against ωB97M-V": {"on_each_member's_sign": {"agree": 4, "disagree": 0}, "on_each_pair's_order": {"agree": 6, "disagree": 0}, "mean_difference": 0.0125, "mean_absolute_difference_as_percent_of_the_mean_size": 1.5, "mean_absolute_difference_in_changes_between_members_as_percent_of_their_mean_size": 7.9}}}, {"quantity": "the threshold at 0 K of dissociative ionisation, in eV", "methods_and_checks": ["A threshold is the least energy that an electron has to bring for the parts at rest, with no barrier or resonance calculated, and a negative one means that the step gives out energy. Single points in PySCF, in a triple-zeta basis with diffuse functions (quadruple zeta for CCSD(T)), on ωB97X-D3(BJ) structures, with a shared spin–orbit shift and, unless the value is vertical, zero-point energy. A member may never have been made. Each ion has the lowest form that any start reached. Other isomers weren't searched for, and may lie lower. The check that follows covers only the members that are marked as within it. On 16 measured thresholds of dissociative ionisation (of halomethanes, three hydrides and three carbonyls), ωB97M-V is off by a mean of 0.25 eV (2.1%), which passes the limit of 3% that was set beforehand, as do its trends."], "members": [{"member": "e⁻ + ZrF2(NMe2)2 → ZrF(NMe2)2⁺ + F + 2 e⁻ (X = F)", "ωB97M-V": 12.57, "PBE0-D3(BJ)": 12.37, "r²SCAN-D4": 12.49, "B2GP-PLYP-D3(BJ)": 12.5}, {"member": "e⁻ + ZrCl2(NMe2)2 → ZrCl(NMe2)2⁺ + Cl + 2 e⁻ (X = Cl)", "ωB97M-V": 11.17, "PBE0-D3(BJ)": 11.06, "r²SCAN-D4": 11.14, "B2GP-PLYP-D3(BJ)": 11.14}, {"member": "e⁻ + Zr(NH2)2(NMe2)2 → Zr(NH2)(NMe2)2⁺ + NH2 + 2 e⁻ (X = NH2, amido)", "ωB97M-V": 9.62, "PBE0-D3(BJ)": 9.42, "r²SCAN-D4": 9.38, "B2GP-PLYP-D3(BJ)": 9.54}, {"member": "e⁻ + Zr(NMe2)2(OH)2 → Zr(NMe2)2(OH)⁺ + OH + 2 e⁻ (X = OH, hydroxo)", "ωB97M-V": 10.93, "PBE0-D3(BJ)": 10.72, "r²SCAN-D4": 10.73, "B2GP-PLYP-D3(BJ)": 10.88}], "agreement": {"margin": 0.05, "all methods": {"on_each_member's_sign": {"agree": 4, "disagree": 0}, "on_each_pair's_order": {"agree": 6, "disagree": 0}}, "PBE0-D3(BJ) against ωB97M-V": {"on_each_member's_sign": {"agree": 4, "disagree": 0}, "on_each_pair's_order": {"agree": 6, "disagree": 0}, "mean_difference": -0.18, "mean_absolute_difference_as_percent_of_the_mean_size": 1.6, "mean_absolute_difference_in_changes_between_members_as_percent_of_their_mean_size": 3.3}, "r²SCAN-D4 against ωB97M-V": {"on_each_member's_sign": {"agree": 4, "disagree": 0}, "on_each_pair's_order": {"agree": 6, "disagree": 0}, "mean_difference": -0.137, "mean_absolute_difference_as_percent_of_the_mean_size": 1.2, "mean_absolute_difference_in_changes_between_members_as_percent_of_their_mean_size": 8.3}, "B2GP-PLYP-D3(BJ) against ωB97M-V": {"on_each_member's_sign": {"agree": 4, "disagree": 0}, "on_each_pair's_order": {"agree": 6, "disagree": 0}, "mean_difference": -0.0575, "mean_absolute_difference_as_percent_of_the_mean_size": 0.5, "mean_absolute_difference_in_changes_between_members_as_percent_of_their_mean_size": 1.9}}}, {"quantity": "the threshold at 0 K of dissociative attachment, with the electron on what remains, in eV", "methods_and_checks": ["A threshold is the least energy that an electron has to bring for the parts at rest, with no barrier or resonance calculated, and a negative one means that the step gives out energy. Single points in PySCF, in a triple-zeta basis with diffuse functions (quadruple zeta for CCSD(T)), on ωB97X-D3(BJ) structures, with a shared spin–orbit shift and, unless the value is vertical, zero-point energy. A member may never have been made. Each ion has the lowest form that any start reached. Other isomers weren't searched for, and may lie lower. Thresholds of attachment aren't checked against measurements."], "members": [{"member": "e⁻ + ZrF2(NMe2)2 → ZrF(NMe2)2⁻ + F (X = F)", "ωB97M-V": 6.46, "PBE0-D3(BJ)": 6.32, "r²SCAN-D4": 6.45, "B2GP-PLYP-D3(BJ)": 6.37}, {"member": "e⁻ + ZrCl2(NMe2)2 → ZrCl(NMe2)2⁻ + Cl (X = Cl)", "ωB97M-V": 4.83, "PBE0-D3(BJ)": 4.87, "r²SCAN-D4": 4.94, "B2GP-PLYP-D3(BJ)": 4.87}, {"member": "e⁻ + Zr(NH2)2(NMe2)2 → Zr(NH2)(NMe2)2⁻ + NH2 (X = NH2, amido)", "ωB97M-V": 4.2, "PBE0-D3(BJ)": 4.08, "r²SCAN-D4": 4.01, "B2GP-PLYP-D3(BJ)": 4.08}, {"member": "e⁻ + Zr(NMe2)2(OH)2 → Zr(NMe2)2(OH)⁻ + OH (X = OH, hydroxo)", "ωB97M-V": 5.3, "PBE0-D3(BJ)": 5.11, "r²SCAN-D4": 5.12, "B2GP-PLYP-D3(BJ)": 5.21}], "agreement": {"margin": 0.05, "all methods": {"on_each_member's_sign": {"agree": 4, "disagree": 0}, "on_each_pair's_order": {"agree": 6, "disagree": 0}}, "PBE0-D3(BJ) against ωB97M-V": {"on_each_member's_sign": {"agree": 4, "disagree": 0}, "on_each_pair's_order": {"agree": 6, "disagree": 0}, "mean_difference": -0.102, "mean_absolute_difference_as_percent_of_the_mean_size": 2.4, "mean_absolute_difference_in_changes_between_members_as_percent_of_their_mean_size": 9.8}, "r²SCAN-D4 against ωB97M-V": {"on_each_member's_sign": {"agree": 4, "disagree": 0}, "on_each_pair's_order": {"agree": 6, "disagree": 0}, "mean_difference": -0.0675, "mean_absolute_difference_as_percent_of_the_mean_size": 2.4, "mean_absolute_difference_in_changes_between_members_as_percent_of_their_mean_size": 14.8}, "B2GP-PLYP-D3(BJ) against ωB97M-V": {"on_each_member's_sign": {"agree": 4, "disagree": 0}, "on_each_pair's_order": {"agree": 6, "disagree": 0}, "mean_difference": -0.065, "mean_absolute_difference_as_percent_of_the_mean_size": 1.6, "mean_absolute_difference_in_changes_between_members_as_percent_of_their_mean_size": 6.6}}}]}